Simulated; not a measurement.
{"formula": "Ba6ZrO8", "space_group": "Fm-3m", "property": "electronic permittivity and Born charges", "method": {"name": "HSE06 perturbation theory, with the ions held, on the structure from r²SCAN", "program": "dft", "known_error": "In our tests of HSE06 on 19 crystals without moments, the electronic permittivity was typically 2% from the measured one, and at worst 35% too low."}, "notes": ["The indices and the reflectance, at normal incidence, hold well below the gap and above the vibrations, and the polarisability is by Clausius and Mossotti's relation.", "Tensors have x along a and y in the plane of a and b, and a Born tensor is that of the atom at its site's listed position, with a row for each direction of the field. An element's sites are numbered in the structure's order.", "The structure's stability wasn't tested in HSE06.", "The remaining notes are on the crystal's structure and ground state.", "The gap in r²SCAN is typically 20 to 30% too narrow, by our tests."], "values": {"electronic_permittivity": 3.46, "refractive_index": 1.86, "principal_refractive_indices": [1.861, 1.861, 1.861], "birefringence": 0.0, "reflectance_below_the_gap": 0.091, "electronic_polarisability_Å3_per_formula_unit": 33.7, "electronic_permittivity_tensor": [[3.46, 0, 0], [0, 3.46, 0], [0, 0, 3.46]], "born_charges_e": [{"site": "Ba", "mean": 2.68, "tensor": [[2.78, 0, 0], [0, 2.62, 0.86], [0, 0.86, 2.62]]}, {"site": "Zr", "mean": 4.53}, {"site": "O1", "mean": -2.68}, {"site": "O2", "mean": -2.54, "tensor": [[-2.87, 0, 0], [0, -2.38, 0], [0, 0, -2.38]]}]}, "structure": {"cell": {"a": 10.775}, "sites": [["Ba", "24d", 0, 0.25, 0.25], ["Zr", "4a", 0, 0, 0], ["O", "8c", 0.25, 0.25, 0.25], ["O", "24e", 0.2005, 0, 0]], "relaxed_in": "r²SCAN", "starting_structure": "a calculated one from the Materials Project"}, "ground_state": {"method": "r²SCAN", "program": "dft", "energy_above_hull_meV_per_atom": 57, "magnetic_order": "none"}, "run_times": {"this_property": ["HSE06 single point (15 atoms, 2×2×2 k-mesh): 8 s on 16 vCPUs (AMD EPYC).", "HSE06 DFPT permittivity and Born charges with their ground state (15 atoms, 2×2×2 k-mesh, 2×2×2 k-mesh for the field's response in a reduced basis, 6×6×6 k-mesh for the sum of the electric susceptibility, 2×2×2 k-mesh for the exact exchange in that response): 8.6 min on 16 vCPUs (AMD EPYC).", "Together these used 2.3 vCPU-hours."]}}